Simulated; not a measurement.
{"formula": "NdGaO3", "space_group": "Pnma", "property": "relaxed structure and ground state", "method": {"name": "r²SCAN+D4", "program": "our DFT code", "in_general": "The crystal is relaxed with density functional theory in our DFT code, a plane-wave PAW code, using r²SCAN+D4, with spin. That is r²SCAN, a meta-GGA functional, with the D4 correction for dispersion forces. DFT starts from a learned potential's guess (PET-MAD or PET-OMat) where that lies near the starting structure, and from the starting structure too where the guess goes far. A few collinear magnetic orders are tried wherever a moment survives, and the relaxation keeps the starting symmetry unless such an order lowers it. All this is at 0 K, for perfectly ordered crystals, without zero-point energy, spin–orbit coupling or a Hubbard U. D4 adds an attraction between pairs of atoms, whose strength goes by their elements, their numbers of neighbours and their estimated charges, and a term for triples. For many elements the pairs' strength can change abruptly with the number of neighbours, which put steps of up to 40 meV per atom in the energies of their measured crystals as we scaled the cells. Such steps turned up with Be, Na, Mg, K, Ca, Cr, Mn, Fe, Co, Ni, Rb, Sr, Tc, Ru, Pd, In, Sn, Cs, Ba, Eu, Re, Os, Tl and Pb, though seldom with some of them. Smaller ones, of up to about 7 meV per atom, also turned up with some of the other elements, most often Mo and W.", "caveats": ["Holding 4f in the core leaves false steps in formation energy. Beyond La's own error against measurement, our sesquioxides in plain r²SCAN are bound too weakly by 0.4 eV for each Pr, 0.25 for Nd and 0.1 for Sm, and too strongly by up to 0.1 for Tb to Er and 0.2 for Tm.", "The steps are smaller in alloys. The energy above competing phases mostly cancels these steps. A frozen 4f shell overstates the lanthanides' contraction. In our r²SCAN tests against measured cells, insulators' volumes were typically 2% too large with Pr or Nd and 1 to 2% too small with Dy to Tm, against 0.5% too large with Y, La or Lu.", "Our PAW files hold the 4f electrons of Nd in the core, as those of a trivalent ion, so its 4f moments and levels are left out unless a method treats that shell by name."]}, "notes": ["Nd is calculated as trivalent, with its 4f electrons held in the core, so their moment and levels are left out. Its PAW file is pslibrary's, regenerated by Quantum ESPRESSO 7.5's atomic code with an added f projector that was set by agreement with VASP.", "Holding 4f in the core leaves false steps in formation energy. Beyond La's own error against measurement, our sesquioxides in plain r²SCAN are bound too weakly by 0.4 eV for each Pr, 0.25 for Nd and 0.1 for Sm, and too strongly by up to 0.1 for Tb to Er and 0.2 for Tm. Gd's and Lu's, with 4f in the valence, are 0.15 and 0.2 too weak on that scale. The steps are smaller in alloys. The energy above competing phases mostly cancels these steps. A frozen 4f shell overstates the lanthanides' contraction. In our r²SCAN tests against measured cells, insulators' volumes were typically 2% too large with Pr or Nd and 1 to 2% too small with Dy to Tm, against 0.5% too large with Y, La or Lu."], "structure": {"cell": {"a": 5.499, "b": 7.702, "c": 5.423}, "sites": [["Nd", "4c", 0.0437, 0.25, 0.4895], ["Ga", "4a", 0, 0, 0], ["O", "4c", 0.4828, 0.25, 0.58], ["O", "8d", 0.2122, 0.5429, 0.713]], "relaxed_in": "r²SCAN+D4", "starting_structure": "a measured one from the Crystallography Open Database", "before_relaxation": {"space_group": "Pnma", "cell": {"a": 5.495, "b": 7.687, "c": 5.418}, "sites": [["Nd", "4c", 0.0427, 0.25, 0.4909], ["Ga", "4a", 0, 0, 0], ["O", "4c", 0.4819, 0.25, 0.5803], ["O", "8d", 0.2092, 0.5426, 0.7098]]}}, "values": {"volume_Å3_per_atom": 11.48, "density_g_per_cm3": 7.58, "formation_energy_eV_per_atom": -2.988, "band_gap_eV": 4.66, "least_direct_gap_eV": 4.76, "magnetic_order_without_4f_moments": "none"}, "measured": ["Measured at an unlisted temperature: a = 5.495 Å, b = 7.687 Å and c = 5.418 Å (Vasylechko et al., Journal of Alloys and Compounds 297, 46, 2000; COD 1522094). The relaxed volume is 0.4% larger. In the measured cell, the relaxed fractional coordinates put every atom within 0.03 Å of its measured place."], "notes_on_the_results": {"notes": ["Relaxed NdGaO₃: space group Pnma, 20 atoms in the primitive cell, 11.48 Å³ per atom, 7.58 g/cm³", "Neighbours: Nd has 8 O at 2.36 to 2.72 Å [2 more O at 3.11 to 3.12 Å]. Ga has 6 O (2 at 1.97, 2 at 1.98 and 2 at 1.99 Å) [GaO₆ octahedron]. O1 has 2 Ga at 1.98 Å (154° apart) and 2 Nd at 2.36 and 2.46 Å. O2 has 2 Ga at 1.97 and 1.99 Å (154° apart) and 3 Nd (1 at 2.39, 1 at 2.57 and 1 at 2.72 Å). The shortest Nd–Ga distance is 3.16 Å, Nd–Nd 3.78 Å and Ga–Ga 3.85 Å.", "Formation energy: −2.988 eV per atom, from double hcp Nd (space group P6_3/mmc), α-Ga (space group Cmce) and O₂ molecules.", "Magnetism: no moments survive from a start with parallel spins. Nd's 4f moment is left out, since its 4f electrons are held in the core.", "Band gap (r²SCAN+D4): 4.66 eV, indirect, from the zone-boundary point k = (0.5, 0, 0.5) to Γ. The least direct gap is 4.76 eV, at Γ. Here k is in the reciprocal axes of the conventional cell."]}, "run_times": {"this_calculation": ["The learned potential PET-OMat, first guess at the structure, which DFT may not use (20 atoms): 8 s on 4 vCPUs (AMD EPYC).", "Our DFT code, r²SCAN+D4 single point, 2 runs (20 atoms): 29 s (36 k-points, spin-polarised) and 29 s (200 k-points) on 4 vCPUs.", "Our DFT code, r²SCAN+D4 relaxation (20 atoms, 36 k-points, 5 steps): 20 s on 4 vCPUs (Intel Xeon).", "Our DFT code, r²SCAN+D4 single point with band energies (20 atoms, 36 k-points, bands at 73 k-points): 11 s on 16 vCPUs (Intel Xeon).", "Our DFT code, r²SCAN+D4 single point with band energies (20 atoms, 36 k-points, bands at 15 k-points): 15 s on 4 vCPUs (Intel Xeon).", "Together these used 9.7 vCPU-minutes."]}}